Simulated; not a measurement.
{"formula": "Y3ScSb4", "space_group": "P2/c", "property": "Bader charges", "method": {"name": "r²SCAN+rVV10, with Bader's analysis of the density", "program": "our DFT code", "known_error": "In our tests on over 100 crystals, our DFT code's and VASP's mean charges of an element differed by 0.01 e in the median, and by about 0.3 e at most, in perchlorates, where our DFT code's match a calculation with all the electrons."}, "notes": ["A Bader charge is not an oxidation state: in a salt it's usually smaller, and in an alloy it also counts how the atoms share the space.", "Our own script averages the atoms' charges, and gives any maximum of the density on a bond between two like atoms of a non-metal or metalloid to those atoms.", "Electrons between the atoms, as in an electride, count as an atom's unless the density has a maximum there.", "The values leave out spin–orbit coupling."], "values": {"mean_charges_e": {"Y": 1.73, "Sc": 1.61, "Sb": -1.7}, "mean_basin_volumes_Å3": {"Y": 16.7, "Sc": 12.7, "Sb": 41.3}}, "structure": {"cell": {"a": 7.479, "b": 8.636, "c": 7.482, "beta": 109.51}, "sites": [["Y", "2e", 0, 0.1244, 0.25], ["Y", "2e", 0, 0.626, 0.25], ["Y", "2f", 0.5, 0.3741, 0.25], ["Sc", "2f", 0.5, 0.8757, 0.25], ["Sb", "4g", 0.2545, 0.3698, 0.5053], ["Sb", "4g", 0.2603, 0.1195, 0.9996]], "relaxed_in": "r²SCAN+rVV10", "starting_structure": "a calculated one from the Alexandria database"}, "ground_state": {"method": "r²SCAN+rVV10", "program": "our DFT code", "energy_above_hull_meV_per_atom": 14, "magnetic_order": "none"}, "run_times": {"this_property": ["Our DFT code, r²SCAN+rVV10 single point with Bader charges (16 atoms, 192 k-points): 16 s on 16 vCPUs (AMD EPYC)."]}}